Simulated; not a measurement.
{"title": "The resistivity that dilute Y adds to Ir", "method": "Plane-wave PAW DFT in our DFT code, at 570 eV with a Fermi–Dirac smearing of 0.1 eV. In a small cell of 64 sites, r²SCAN relaxed each defect from one or more shaken starts with no symmetry, and the lowest end was searched for lower electronic and magnetic states in each functional but LAK, which is run without spin, and only where r²SCAN finds no moment. A moment that gains under 0.01 eV is dropped. That form, and up to two within 0.2 eV of it, were then relaxed with their symmetry held in a large cell of 216 sites at the crystal's own lattice, which chose between them. The resistivity is that of a lone defect in the infinite metal, to all orders in the large cell's self-consistent potential (on 4×4×4 k-points), and is averaged over its equivalent sites and orientations. One at.% is one defect for each 100 of the crystal's atoms. PBEsol, RPBE and LAK take the same structure, scaled to their own volume of the crystal. It's the cold, dilute limit, with no phonons, clusters or Kondo effect, and with no spin–orbit coupling unless that is named.", "our tests": "In our r²SCAN tests on about ten symmetric defects in six good metals, a denser mesh or a smearing of 0.04 eV changed the resistivity by at most 2%, and a cell of half the size by at most 4% (or 5% for one very weak scatterer). On 28 impurities' places, about twice as many fresh starts of the same kinds found nothing lower by more than about 0.01 eV, but other kinds of start often did. The functionals' spread is no bound on the error. Where H, B, C, N, O, F, P, S, Cl or Ar stands for a host atom, it was also searched from farther off that site. That found a lower form or pair at about one site in five, as their records say. Other guests had that search only in a few roomy hosts. About 600 of the searched sites also had a wider search in VASP, which led to a still lower form or pair at about 4% of them, so some of the rest probably have one too.", "lab check": "This method passed its lab check on elemental metals. The main method differed from the measured residual resistivities of 67 solutes and vacancies, in 12 elemental metals, by 30% on average, where our limit for passing is 35%. The 6 vacancies were off by a factor of 1.6 on average (5 too high), and the 12 solutes in cobalt by a factor of 1.6 on average (11 too low). The worst was a magnetic solute, too low by a factor of 4.9 in r²SCAN, but within a quarter in three other functionals. The main method differed from 6 less certain values, among them Ru's only two, by a factor of 2.3 on average. We found no measurement for Rh, Ir or a compound.", "host": {"formula": "Ir", "structure": "fcc", "space group": "Fm-3m (225)", "a, b and c in r²SCAN, Å": [3.846, 3.846, 3.846]}, "defects": [{"defect": "Y on the Ir site", "the added resistivity in the dilute limit, in µΩ·cm per at.%, as a mean over directions": {"r²SCAN": 3.73, "PBEsol": 3.64, "RPBE": 3.69, "LAK": 3.9}, "the methods' range, as % of their mean": 7, "that resistivity from the small cell, in r²SCAN": {"relaxed": 3.61, "with the host's atoms left on their sites": 3.3, "relaxed, with spin–orbit coupling": 4.19}, "the relaxed defect, in r²SCAN": {"nearest atoms' distances from it, Å (and those of their sites in the perfect crystal)": ["12 Ir at 2.78 (2.72)"], "largest move of a host atom, Å": 0.06, "swelling of the crystal at a fixed number of sites, Å³, from the stress": 8.5, "Bader charge, e": 1.62}, "search": {"starts": 1}, "doubts": ["Some of these results are doubtful; see the notes after them."], "notes_on_the_results": {"doubts": ["Its r²SCAN energy of formation is about 0.3 eV lower than in the small cell, and so may not have converged.", "Spin–orbit coupling, which these values lack, raises the small cell's by 16%."]}}], "series": ["The resistivity of Y in place of an atom in conductors for wiring", "The resistivity of foreign atoms on the Ir site of Ir"], "structures, in r²SCAN": {"crystal": {"primitive vectors, Å": [[0.0, 1.9228, 1.9228], [1.9228, 0.0, 1.9228], [1.9228, 1.9228, 0.0]], "atoms, Å": ["Ir 0 0 0"], "supercell, in primitive vectors": [[6, 0, 0], [0, 6, 0], [0, 0, 6]]}, "Y on the Ir site": {"place in the crystal, Å": [0.0, 0.0, 0.0], "nearest atoms, from there": ["Y 0 0 0", "Ir 1.967 1.967 0", "Ir -1.967 -1.967 0", "Ir 1.967 0 1.967", "Ir 0 -1.967 1.967", "Ir -1.967 0 -1.967", "Ir 0 1.967 -1.967", "Ir 0 1.967 1.967", "Ir -1.967 0 1.967", "Ir -1.967 1.967 0", "Ir 0 -1.967 -1.967", "Ir 1.967 0 -1.967", "Ir 1.967 -1.967 0", "Ir 0 0 3.83", "Ir 0 3.83 0", "Ir -3.83 0 0", "Ir 3.83 0 0", "Ir 0 -3.83 0", "Ir 0 0 -3.83"]}}, "run_times": ["r²SCAN relaxation of the perfect crystal in our DFT code (1 atoms): 4 s on 8 vCPUs (AMD EPYC).", "r²SCAN relaxations from several starts, without symmetry, in our DFT code (64 atoms): 1,666 s on 16 vCPUs (Intel Xeon).", "r²SCAN search for lower electronic states in our DFT code (64 atoms): 543 s on 16 vCPUs (AMD EPYC).", "PBEsol stresses of the perfect crystal, for its volume, in our DFT code (1 atoms): 7 s on 8 vCPUs (AMD EPYC).", "PBEsol search for lower electronic states in our DFT code (64 atoms): 103 s on 16 vCPUs (AMD EPYC 9R45).", "RPBE stresses of the perfect crystal, for its volume, in our DFT code (1 atoms): 7 s on 8 vCPUs (AMD EPYC).", "RPBE search for lower electronic states in our DFT code (64 atoms): 189 s on 16 vCPUs (Intel Xeon).", "r²SCAN relaxation in our DFT code (216 atoms): 189 s on 16 vCPUs (Intel Xeon).", "r²SCAN residual resistivity in our DFT code, 3 runs (64 to 216 atoms): 63 to 886 s each on 16 vCPUs (Intel Xeon, Intel Xeon 6975P-C).", "PBEsol residual resistivity in our DFT code (216 atoms): 772 s on 16 vCPUs (AMD EPYC 9755).", "RPBE residual resistivity in our DFT code (216 atoms): 331 s on 16 vCPUs (AMD EPYC).", "LAK stresses of the perfect crystal, for its volume, in our DFT code (1 atoms): 8 s on 8 vCPUs (AMD EPYC).", "LAK residual resistivity in our DFT code (216 atoms): 510 s on 16 vCPUs (AMD EPYC).", "r²SCAN+SOC residual resistivity in our DFT code (64 atoms): 563 s on 16 vCPUs (Intel Xeon 6975P-C).", "r²SCAN single point on the perfect supercell in our DFT code, 2 runs (64 to 216 atoms): 8 to 52 s each on 16 vCPUs (AMD EPYC).", "PBEsol single point on the perfect supercell in our DFT code (216 atoms): 41 s on 16 vCPUs (AMD EPYC).", "RPBE single point on the perfect supercell in our DFT code (216 atoms): 55 s on 16 vCPUs (AMD EPYC).", "r²SCAN stresses of the perfect crystal, for its volume, in our DFT code (1 atoms): 6 s on 8 vCPUs (AMD EPYC)."]}